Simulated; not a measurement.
{"formula": "SrZn2O3", "space_group": "Immm", "property": "point defect", "of": {"defect": "Li on Zn's site"}, "method": {"name": "HSE06 supercell at one k-point, with the atoms held where r²SCAN left them after a search in PBEsol, and corrected for its size", "program": "VASP 6.6.1, with our DFT code for the band gap and the permittivities, and pydefect 0.10.1 for the correction", "known_error": "Only two deep acceptors' levels were checked, which were 0.06 and 0.13 eV deeper than measured."}, "notes": ["Charges from +1 to −1 were calculated, in a supercell of 54 atoms whose images lie 9.6 Å apart. There, at one mean-value k-point, away from Γ, VASP relaxed ten defect structures with PBEsol, and then, with r²SCAN, the best at each charge that the defect held. A relaxation stops, often at its first step in the second functional, once it is predicted to gain under 4 meV more in the first or 8 meV in the second, and that gain is counted. One that runs out of steps may have up to 50 meV left. The size correction (after Kumagai and Oba) uses a static permittivity of 13 to 31 by axis.", "This Li has no valence electron left to give once the defect's charge is −1, so at +1 the further holes are on the host's atoms. Only the nearest neighbours are listed, so longer bonds may be left out.", "The remaining notes are on the crystal's structure and ground state.", "The gap of an oxide of Zn, Cd, In or tetravalent Sn in r²SCAN is often half the real one."], "caution": "Some of these results are doubtful; see the notes after them.", "structure": {"cell": {"a": 3.322, "b": 4.261, "c": 10.433}, "sites": [["Sr", "2a", 0, 0, 0], ["Zn", "4i", 0, 0, 0.3119], ["O", "2c", 0.5, 0.5, 0], ["O", "4j", 0.5, 0, 0.1986]], "relaxed_in": "r²SCAN", "starting_structure": "a calculated one from the Open Quantum Materials Database"}, "values": {"host_band_gap_eV": 2.98, "stable_charges": null, "transition_levels": [{"charges": "+1/-1", "above_valence_band_eV": null, "below_conduction_band_eV": null}]}, "ground_state": {"method": "r²SCAN", "program": "our DFT code", "energy_above_hull_meV_per_atom": 33, "magnetic_order": "none"}, "notes_on_the_results": {"notes": ["VASP then ran HSE06 on two of the defect's structures and on the perfect cell, with the atoms held. Those are the states that were stable in r²SCAN or might become so, and the hybrid hasn't tested any other charge. The valence-band top is the perfect cell's highest level, moved by r²SCAN's step from its k-point to the true top, and the gap of 3.0 eV is HSE06's by our DFT code.", "As the Fermi level rises through the gap, the defect's charge seems to go from +1 to −1. (+1/−1) isn't settled: at a charge of 0, the search for a trapped hole found only one that has at most a quarter of its orbital on any one atom, and whose depth this method can't give. Such a carrier can still be a small polaron that one atom shares with its neighbours. By r²SCAN or r²SCAN+rVV10, with the self-interaction taken out, most that we examined had over two thirds of their orbital on seven atoms. Whatever that state's energy, the charges +1 and −1 cross 0.16 eV above the valence-band top and 2.82 eV below the conduction-band bottom, so the acceptor level is at least that deep. The charge of +1 may not be stable at all, since the state at a charge of 0 may lie lower.", "Counting from the valence-band top, the study from r²SCAN's energies, in the same gap, has (+1/−1) unsettled at 0.09 eV.", "At a charge of −1, it has 5 O at 1.98 to 2.17 Å, where Zn had 5 O at 1.96 to 2.13 Å. At a charge of +1, it has 5 O at 1.80 to 2.27 Å, where Zn had 5 O at 1.96 to 2.13 Å, and lies 0.4 Å off the site, and one O atom has moved 1.3 Å off its site, and two O have formed a bond of 1.53 Å.", "At a charge of +1, HSE06 leaves a force of 0.9 eV/Å, net of any in the perfect cell, on an atom, so that state might gain up to some tenths of an eV by relaxing.", "HSE06 often makes so wide a gap too narrow, by a few tenths of an eV or, in the widest, by over 2 eV, so levels may lie further from one edge or both than is given, and one just inside the true gap may be missed."]}, "run_times": {"this_property": ["Our DFT code, r²SCAN single point (6 atoms, 144 k-points): 5 s on 4 vCPUs (AMD EPYC).", "Our DFT code, HSE06 single point with band energies (6 atoms, 144 k-points, bands at 1 k-point): 15 s on 16 vCPUs (AMD EPYC).", "Our DFT code, r²SCAN single point with band energies (6 atoms, 243 k-points, bands at 4 k-points): 7 s on 4 vCPUs (AMD EPYC).", "Our DFT code, r²SCAN DFPT Γ-point phonons, permittivity and Born charges with their ground state (6 atoms, 200 k-points, further k-points of its own for the field's response): 13 s on 16 vCPUs (AMD EPYC).", "pydefect, finite-size charge corrections, 21 runs: 2 to 3 s each on 4 vCPUs, summing to 56 s.", "Its runs, timed or not, include those on the perfect crystal, and the semilocal search for the defect's structures."]}}